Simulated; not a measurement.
{"formula": "ScCoPdAl", "space_group": "F-43m", "property": "optical response and colour of a metal", "method": {"name": "r²SCAN", "program": "dft", "known_error": "In our tests on 21 metals, its reflectance near 633 nm missed the measured one by 4 percentage points in the median, but by 19 to 28 in copper, TiN and AuAl₂, and in an earlier test by 38 in VN."}, "notes": ["The spectrum is that of independent particles, without local fields or spin–orbit coupling. The free electrons' damping isn't calculated, but taken as 0.1 eV. The transitions between bands are smeared by 0.1 eV, and their lifetimes, which would smooth peaks and dips, are left out.", "A reflectance is a flat surface's at normal incidence, and the colour is that of its mirror reflection in daylight. They and ε are means over polarisations. The film is free-standing and has that mean ε, and the sunlight is AM1.5G. The sphere is far smaller than the wavelength, and a value for a range is a mean over photon energy. The dip is the lowest clear local minimum from 390 to 750 nm, and its place is only rough.", "These are the figures of the magnetic order that is given, and can change much with that order. The plasma energy and colour can be far off if the moments are false. Its magnetic order, with its orbitals, has less symmetry than the structure, and so adds to any difference between polarisations. Domains, or warmth, would average that part out.", "The lowest plasmon is taken as the first energy at which ε₁ rises through zero with an ε₂ under 2, or under 5 if that zero is sharp. The strongest peak of energy loss can lie far higher. Over 8 eV ε₁ often grazes zero, so the plasmon can be many eV wide, and another zero could have counted. Its energy hasn't been tested against measurement.", "The remaining notes are on the crystal's structure and ground state.", "r²SCAN puts the magnetic metals Cr, Fe and Co too low in energy beside many of their compounds, so one that has been made can seem unstable, most of all where that element is among its competing phases.", "r²SCAN can give a metal moments that are too large, or that the real one lacks, and can choose the wrong order."], "structure": {"cell": {"a": 6.199}, "sites": [["Sc", "4a", 0, 0, 0], ["Co", "4c", 0.25, 0.25, 0.25], ["Pd", "4d", 0.75, 0.75, 0.75], ["Al", "4b", 0.5, 0.5, 0.5]], "relaxed_in": "r²SCAN", "starting_structure": "a calculated one from the Open Quantum Materials Database"}, "values": {"unscreened_plasma_energy_of_free_electrons_eV": 4.08, "lowest_plasmon_eV": 15.01, "interband_onset_eV": null, "reflectance_percent": {"450 nm": 39, "550 nm": 53, "633 nm": 50, "650 nm": 51}, "permittivity_at_633_nm": {"ε1": -0.55, "ε2": 14}, "dip_in_reflectance": {"wavelength_nm": 610, "reflectance_percent": 48}, "interband_ε2": {"0.5 eV": 15, "0.75 eV": 25, "1 eV": 35, "1.25 eV": 31, "1.5 eV": 23, "2 eV": 14, "3 eV": 10, "5 eV": 10}, "plasmonic_quality_−ε1/ε2_at_633_nm": 0.04, "colour_CIELAB": {"L*": 76, "a*": -7, "b*": 10, "C*": 12}, "sunlight_absorbed_by_an_opaque_piece_percent": 45, "daylight_through_a_10_nm_film_percent": 29, "width_of_hyperbolic_range_eV": null, "absorption_of_a_small_sphere_in_water_um2_per_um3": {"400 to 700 nm": 20, "700 to 1350 nm": 5.6}, "mean_interband_ε2_from_800_to_2500_nm": 27}, "ground_state": {"method": "r²SCAN", "program": "dft", "energy_above_hull_meV_per_atom": 24, "magnetic_order": "antiferromagnetic"}, "notes_on_the_results": {"notes": ["The free electrons' plasma energy is 4.08 eV (4.2 along a, 4.2 along b and 3.9 along c). The mean ε₁ first rises through zero at 0.68 eV, but with an ε₂ of 22 that is too damped to count as a plasmon. The lowest zero that is sharp, or has little loss, is the plasmon at 15.01 eV.", "Up to 8 eV, the mean ε₂ of the transitions between bands has local peaks of 36 at 1.0 eV, 11 at 4.6 eV and 8.9 at 6.5 eV. It is already over 1 at 0.3 eV, the lowest energy that is looked at, so no onset is given. A clear window, in which it stays under 1 just above the plasmon, is looked for only where the plasmon lies under 5 eV.", "At 633 nm, by axis, ε is −2.6 + 14i along a, −2.6 + 14i along b and 3.5 + 14i along c. Depending on the polarisation, the reflectance runs from 45 to 52%, a contrast of 7 points.", "Between 0.5 and 5 eV, a small sphere of it in water absorbs with its most prominent peak at 3.32 eV, where its cross-section for each volume is 31 μm² per μm³ and ε is 0.32 + 8.1i for the polarisation that absorbs most. By 5 eV that cross-section has risen further, to 48. The sphere's plasmon needs ε₁ near −3.5 and a small ε₂.", "From 1.82 eV to 2.29 eV, ε₁ is negative for one polarisation and positive for another, and that is the widest of several such stretches. But to count as hyperbolic it has to be larger in size than ε₂ in both, and no such range is 0.05 eV wide. Within that stretch it comes nearest at 1.94 eV, where ε is −3.0 + 14i along a and 3.1 + 14i along c.", "The order of its spins splits polarisations that the structure makes alike, so its contrast between polarisations and any hyperbolic range may owe something to that order, and aren't given as values."]}, "run_times": {"this_property": ["r²SCAN single point with independent-particle optics (8 atoms, 2,048 k-points, 118 bands, k·p interpolation between the k-points, spin-polarised): 2.3 min on 16 vCPUs (AMD EPYC)."]}}